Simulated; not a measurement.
{"property": "capture of carriers at a defect's level", "host": "Hf₀.₅Zr₀.₅O₂ in hafnia's polar orthorhombic form, with Hf and Zr in alternate (001) planes", "formula": "HfZrO4", "space_group": "Pc", "defect": "W on a site of Hf next to Y on a site of Zr", "symbol": "W_Hf–Y_Zr", "level": "(-1/-2)", "method": "Every value is calculated by DFT, and not measured, in our plane-wave PAW DFT code. Each is under its method's name: the screened hybrid HSE06; DD-r²SCAN, which is r²SCAN with a share of 1/ε∞ = 0.205 of unscreened exact exchange; the middle-range hybrid HISS; or plain r²SCAN, whose gap is too narrow. The cell has 144 sites, on r²SCAN's lattice, with one mean-value k-point and smooth cutoffs centred on 510 eV (HSE06 and HISS) and 540 eV (DD-r²SCAN and r²SCAN). Each charge's start came from a search of many sites, shapes and spins in r²SCAN and HSE06, on an earlier build. HSE06 relaxed those starts. To find two states that a downhill path joins, one charge's structure is then given the other charge and relaxed. Each method relaxed both states at those spins, and followed each along the line through the minima, with closed shells kept unpolarised. Lower electronic states were searched for at both minima's structures, and not at the other points. The points take a looser SCF tolerance than the default, which moved a test's energy by under 0.2 meV. Where the carrier leaves its orbital on the defect, the difference of the two curves is extended as a straight line. Levels have Kumagai and Oba's correction (Phys. Rev. B 89, 195205), and count from that method's own band edges. The ions beyond the cell are added, as a second vibration that a point charge displaces, to the relaxation energies, Huang–Rhys factors, light, barriers and cross-sections. Cross-sections follow Alkauskas, Yan and Van de Walle (Phys. Rev. B 90, 075202), on each method's anharmonic curves. All take HSE06's electron–phonon coupling with the bands within 26 meV of the edge, uncorrected for the cell's charge, and a point charge's Sommerfeld factor at HSE06's harmonic mean mass. That analysis is by our own code. There is no spin–orbit coupling, dispersion term, vibrational entropy or narrowing of the gap by vibrations.", "lab_check": {"result": "This kind missed most of the marks that were set before it was compared with measurements. Only its levels passed. The figures are HSE06's, mostly for Si, Ge and GaN, and no gate oxide or silicon nitride was checked.", "levels": "Passed in HSE06 and DD-r²SCAN, and missed in the other two. 55 of 57 were found, and missed by 0.13 eV on average (10% of the gap), and by up to 0.67. DD-r²SCAN's missed by 0.13, HISS's by 0.18 and r²SCAN's by 0.28. Differences within a host missed by 0.14 eV, which is 90% of their mean size, though those over 0.2 eV had the right sign in 93% of pairs. The only three in oxides (Ga₂O₃ and ZnO) were all about 0.4 eV too shallow (34 to 71% of their depth). HSE06's gaps of GaN and AlN are 8% too narrow, and the other hybrids' 5 to 16% too wide. Oxides' gaps may be further off.", "relaxation_energies": "Missed. 20 were too large by 0.17 eV on average (53% of the measured mean), as an offset and not a factor, and the other hybrids' were larger still. In GaN about 0.07 eV of that comes from how the measured ones are defined. Changes within a host were good to 28%, and those over 0.1 eV had the right sign in 96% of pairs. Ten phonon energies were 37% too low, largely as they leave out the ions beyond the cell.", "light": "Missed. All 16 energies were too low, by 0.45 eV on average (17%; DD-r²SCAN's missed by 12% and HISS's by 11%) and by up to 1.3 in ZnO, though changes over 0.2 eV within a host all had the right sign. Ten widths in GaN were within 11% on average, but their order was unreliable.", "cross_sections": "Missed badly. 30 of 44 got a value. The 16 that release under three times their relaxation energy were off by a median factor of 10, and by up to 10⁵. The other 14 were off by a median factor of about 6,000, and by up to 10¹⁰ or more, nearly all too low, as were all 7 at attractive centres.", "barriers": "Missed. The cross-sections' own had a value for only 11, which missed by 0.02 eV on average, or as much as their size. Of the 16 classical barriers on the curves, 8 were under 0.1 eV, and the rest were 0.12 to 2.3 eV. So a high barrier or a small cross-section here doesn't show that the real capture is slow."}, "known_error": "A random sample, of 69 levels of 25 defects, was repeated in HSE06 in a cell about twice as large, at one k-point. In gaps over 2 eV the levels moved by 0.3% of the gap on average, the relaxation energies by 1.5% of their mean and the barriers by 5% of theirs. In narrower gaps those were 1.3%, 7% and 27%, the last mostly in a few cases. Cross-sections typically moved under twofold, but at worst by over 10⁵ (in Ge). By the later, fuller set of those repeats, about one in nine distances between the minima, and one in seven Huang–Rhys factors, moved by 10% or more. Searching 26 crossings in all coordinates changed their barriers by about 20% of their mean, and lowered 5 by over 0.1 eV. In a small cell, VASP's HSE06 repeated 172 sums of the two relaxation energies to 0.3% of their mean in the wider gaps, and to 0.5% in the narrower. In one more it ended in another electronic state, and was 55% higher. A barrier that rests on an extended curve is rough. Searching 61 defects again, with three times the random moves, found a lower state at 7 of their 183 stable charges (4%).", "definitions": "Q is the mass-weighted distance along the straight line from the higher charge's minimum (x = 0) to the lower's (x = 1). A charge's relaxation energy is its energy at the other's structure above its own minimum. Its phonon energy is from the cell's curvature along Q about that minimum, and its Huang–Rhys factor counts the phonons in its relaxation. A barrier on the curves is the least classical energy at which the two states meet, with the carrier at its band's edge. Tunnelling or a crossing off the line can make a real activation energy far lower, and a repulsive centre's field adds to it. Marcus's is (released − λ)²/4λ, for the mean relaxation energy λ, where the two are within twofold. A capture is inverted if it releases more than the final charge's relaxation energy. Light's energies are vertical ones, between the level and that band's edge. They're given where they lie in the gap and both charges keep the carrier on the defect, and don't show that it glows. A width is at half height, for a Gaussian. It takes one vibration along the line for all those in the cell, and so is narrower than they would give wherever soft and stiff ones both take part. A cross-section is for direct capture by many phonons alone, into one final structure, and is the coefficient over √(3kT/m), with the density-of-states mass. It leaves out capture through excited or hydrogen-like states, other vibrations, Auger capture and light, so a real one can be far larger. The carrier is taken to be in its band, though many oxides trap holes by themselves. A host's atom between the sites, with an empty site beside it, has sometimes just swung aside by about 1 Å, with its bonds whole. A small v is a vacancy.", "notes_with_values_in_HSE06_unless_they_name_another_method": ["In this host HSE06 traps a hole with no defect, about 0.35 eV from its band's edge. So a defect binds one only by as much as its level is deeper than that.", "Some of these results are doubtful; see the notes after them."], "band_gap_eV": {"HSE06": 5.62, "DD-r²SCAN": 6.33, "HISS": 6.49, "r²SCAN": 4.47}, "level_above_valence_band_eV": {"HSE06": 4.9, "DD-r²SCAN": 5.25, "HISS": 5.55, "r²SCAN": 4.17}, "distance_between_the_minima_u½Å": {"HSE06": 4.54, "DD-r²SCAN": 4.46, "HISS": 4.29, "r²SCAN": 4.54}, "longest_move_of_an_atom_Å": {"HSE06": 0.32, "DD-r²SCAN": 0.32, "HISS": 0.31, "r²SCAN": 0.32}, "part_of_each_relaxation_energy_from_ions_beyond_the_cell_eV": 0.29, "states": [{"charge": -1, "net_spin_μB": 2, "structure_in_HSE06": "One Y lies on a 7-fold site of Zr, with 8 O at 2.15 to 3.01 Å. One W lies on a 7-fold site of Hf, with 7 O at 1.99 to 2.28 Å. Those two atoms are 3.68 Å apart.", "relaxation_energy_eV": {"HSE06": 1.33, "DD-r²SCAN": 1.38, "HISS": 1.42, "r²SCAN": 1.25}, "phonon_energy_meV": {"HSE06": 25, "DD-r²SCAN": 26, "HISS": 27, "r²SCAN": 25}, "Huang_Rhys_factor": {"HSE06": 44.0, "DD-r²SCAN": 45.0, "HISS": 45.0, "r²SCAN": 42.0}}, {"charge": -2, "net_spin_μB": 3, "structure_in_HSE06": "One Y lies on a 7-fold site of Zr, with 8 O at 2.15 to 3.00 Å. One W lies 0.34 Å from a 7-fold site of Hf, with 6 O at 2.06 to 2.21 Å. Those two atoms are 3.72 Å apart.", "relaxation_is_a_rough_one_from_an_extended_curve_in": "HSE06, DD-r²SCAN, HISS and r²SCAN", "relaxation_energy_eV": {"HSE06": 1.29, "DD-r²SCAN": 1.37, "HISS": 1.48, "r²SCAN": 1.11}, "phonon_energy_meV": {"HSE06": 21, "DD-r²SCAN": 22, "HISS": 23, "r²SCAN": 19}, "Huang_Rhys_factor": {"HSE06": 51.0, "DD-r²SCAN": 53.0, "HISS": 55.0, "r²SCAN": 46.0}}], "electron_capture": {"reaction": "W_Hf–Y_Zr(-1) + e⁻ → W_Hf–Y_Zr(-2)", "centre": "repulsive", "energy_released_eV": {"HSE06": 0.71, "DD-r²SCAN": 1.08, "HISS": 0.95, "r²SCAN": 0.3}, "barrier_rests_on_an_extended_curve_in": "HSE06, DD-r²SCAN, HISS and r²SCAN", "barrier_on_the_curves_eV": {"HSE06": 0.08, "DD-r²SCAN": 0.02, "HISS": 0.06}, "Marcus's_barrier_eV": {"HSE06": 0.07, "DD-r²SCAN": 0.02, "HISS": 0.04, "r²SCAN": 0.17}, "absorbed_light_that_frees_the_carrier_eV": {"HSE06": 2.04, "DD-r²SCAN": 2.46, "HISS": 2.37, "r²SCAN": 1.55}, "doubts_on_the_cross_section": "The coupling along the line is very weak, as it is where symmetry forbids it, so other vibrations, or a band just past the edge, may carry the capture.", "direct_multiphonon_cross_section_at_300_K_cm²": {"HSE06": 5.2e-19, "DD-r²SCAN": 4.9e-18, "HISS": 1e-18, "r²SCAN": 1.2e-20}, "its_range_among_the_hybrids_in_decades": 1.0, "in_HSE06": {"coupling_eV_per_u½Å": 0.0035, "coupling_taken_at": "W_Hf–Y_Zr(-2)", "Sommerfeld_factor_at_300_K": 0.015, "coefficient_at_300_K_cm³_per_s": 4.5e-12, "cross_section_cm²": {"150 K": 4.6e-20, "450 K": 1.6e-18}, "its_activation_energy_near_300_K_eV": 0.08}}, "hole_capture": {"reaction": "W_Hf–Y_Zr(-2) + h⁺ → W_Hf–Y_Zr(-1)", "centre": "attractive", "energy_released_eV": {"HSE06": 4.9, "DD-r²SCAN": 5.25, "HISS": 5.55, "r²SCAN": 4.17}, "barrier_rests_on_an_extended_curve_in": "HSE06, DD-r²SCAN, HISS and r²SCAN", "barrier_on_the_curves_eV": {"HSE06": "over 2.5", "DD-r²SCAN": "over 2.5", "HISS": "over 2.5", "r²SCAN": "over 2.5"}, "Marcus's_barrier_eV": {"HSE06": 2.47, "DD-r²SCAN": "over 2.5", "HISS": "over 2.5", "r²SCAN": 1.89}, "emitted_light_eV": {"HSE06": 3.58, "DD-r²SCAN": 3.87, "HISS": 4.13, "r²SCAN": 2.92}, "its_width_at_0_K_eV": {"HSE06": 0.46, "DD-r²SCAN": 0.47, "HISS": 0.48, "r²SCAN": 0.45}, "doubts_on_the_cross_section": "In HSE06 the capture releases over three times its relaxation energy, where one vibration gives far too little, and other routes usually take over. An attractive centre often captures much faster through its hydrogen-like states.", "direct_multiphonon_cross_section_at_300_K_cm²": {"HSE06": "under 1e-24", "DD-r²SCAN": "under 1e-24", "HISS": "under 1e-24", "r²SCAN": "under 1e-24"}, "in_HSE06": {"coupling_eV_per_u½Å": 0.026, "coupling_taken_at": "W_Hf–Y_Zr(-2)", "Sommerfeld_factor_at_300_K": 18.0}}, "agreement_between_methods": {"the_level_lies": {"in the gap's upper half": "HSE06, DD-r²SCAN, HISS and r²SCAN"}, "the_lower_barrier_on_the_curves_is": {"the electron's": "HSE06, DD-r²SCAN, HISS and r²SCAN"}, "the_electron's_capture_is": {"not inverted": "HSE06, DD-r²SCAN, HISS and r²SCAN"}, "the_hole's_capture_is": {"inverted": "HSE06, DD-r²SCAN, HISS and r²SCAN"}, "range_of_λ_among_the_hybrids_as_percent_of_its_mean": 10}, "atoms_in_HSE06": {"orbital_that_takes_the_carrier": "By Löwdin's projections at x = 0.5 and one k-point, which can make like atoms differ, it has 64% on W1 (mostly d), and 2% on the half of the atoms that is furthest from the defect.", "bonds_and_near_distances_that_change_most_Å_from_-1_to_-2": ["O10–W1 2.283 → 2.836", "O4–W1 2.088 → 2.209", "Hf1–O10 2.134 → 2.035", "O10–Zr2 2.238 → 2.146", "Zr4–O10 2.128 → 2.037", "O1–W1 1.988 → 2.076"], "columns": "atom | place at x = 0, in Å from the defect's middle | move to x = 1, in Å | moments at x = 0 and 1, in μB | Bader charges likewise", "nearest_atoms": ["Y1 | -0.16 1.33 -1.26 | 0.00 -0.02 0.01 | 0.01 0.02 | 2.28 2.27", "W1 | 0.16 -1.33 1.26 | 0.20 0.10 0.16 | 1.52 2.19 | 2.50 2.06", "O1 | -0.82 0.30 0.68 | 0.04 0.04 0.02 | 0.07 0.08 | -1.34 -1.37", "O2 | 0.65 -0.32 2.95 | -0.07 -0.02 0.31 | 0.03 0.08 | -1.33 -1.34", "O3 | -1.26 -2.26 2.47 | 0.03 -0.02 -0.03 | 0.05 0.04 | -1.35 -1.36", "O4 | 1.16 -2.64 -0.02 | 0.01 -0.02 -0.04 | 0.04 0.05 | -1.35 -1.38", "O5 | 1.79 -0.23 0.41 | 0.07 0.04 -0.03 | 0.04 0.08 | -1.35 -1.36", "O6 | 0.73 -0.40 -2.17 | 0.00 0.00 -0.02 | 0.01 0.00 | -1.38 -1.38", "O7 | 1.35 -2.67 2.48 | 0.04 -0.06 0.05 | 0.04 0.07 | -1.36 -1.37", "O8 | 1.24 2.47 0.01 | 0.00 0.01 -0.01 | 0.00 0.00 | -1.40 -1.40", "O9 | -2.03 0.33 -2.11 | -0.01 -0.01 0.01 | 0.00 0.00 | -1.37 -1.38", "O10 | -1.44 -2.28 -0.06 | -0.18 -0.17 -0.13 | 0.02 0.03 | -1.36 -1.34", "O11 | -1.31 2.81 -2.63 | -0.01 -0.01 0.00 | 0.00 0.00 | -1.41 -1.41", "O12 | -1.49 2.76 0.01 | 0.00 0.01 -0.01 | 0.00 0.00 | -1.40 -1.40", "Zr1 | 2.43 -1.31 3.75 | 0.00 0.01 0.03 | 0.01 0.09 | 2.73 2.69", "Zr2 | -0.20 -3.66 -1.32 | -0.03 0.02 0.01 | 0.01 0.02 | 2.74 2.74", "Hf1 | -2.50 -3.64 1.21 | -0.02 -0.01 -0.01 | 0.01 0.01 | 2.77 2.77", "Zr3 | -0.21 1.38 3.76 | -0.03 0.04 0.04 | 0.01 0.04 | 2.74 2.72", "Zr4 | -2.84 -1.30 -1.32 | -0.03 -0.02 -0.01 | 0.01 0.01 | 2.73 2.72"]}, "curves_in_HSE06": {"columns": "x | Q in u½Å | the cell's energy in eV above its own minimum, of W_Hf–Y_Zr(-1) | of W_Hf–Y_Zr(-2). Brackets mark a point that the curve leaves out, as one charge's electrons are changing their state there or before it, and a dash one that wasn't obtained.", "points": ["-0.96 | -4.35 | 2.668 | (3.482)", "-0.76 | -3.46 | 1.458 | (2.284)", "-0.55 | -2.49 | 0.649 | (1.488)", "-0.33 | -1.48 | 0.200 | (1.051)", "0.00 | 0.00 | 0.000 | (0.850)", "0.25 | 1.14 | 0.088 | 0.580", "0.50 | 2.27 | 0.315 | 0.270", "0.75 | 3.41 | 0.643 | 0.068", "1.00 | 4.54 | 1.042 | 0.000", "1.36 | 6.16 | 1.727 | 0.142", "1.73 | 7.87 | (2.669) | 0.600", "2.12 | 9.63 | (3.929) | 1.399", "2.53 | 11.48 | – | 2.599"]}, "host_crystal": {"primitive_cell_Å": ["0.0000 5.0511 0.0000", "-0.0077 0.0000 5.0781", "5.2654 0.0000 -0.0080"], "supercell_matrix": [[-2, 1, -1], [1, -2, -1], [-1, -2, 1]], "nearest_image_Å": 12.5, "means_over_directions_in_r²SCAN": {"optical_permittivity": 4.88, "static_permittivity": 23.6, "mean_longitudinal_optical_phonon_meV": 83}, "masses_of_one_band_and_valley_in_HSE06": {"electron": {"density_of_states": 1.8, "harmonic_mean": 1.8}, "hole": {"density_of_states": 2.5, "harmonic_mean": 1.7}}}, "notes_on_the_results": {"notes_with_values_in_HSE06_unless_they_name_another_method": ["This W_Hf–Y_Zr(-1) lies 0.06 eV above the lowest that was found at that charge, and so is metastable. The level between the two charges' lowest states is at 4.97 eV from the valence band's edge.", "In the search for starts this pair at -2 lay above its separated parts at every Fermi level, so there it isn't bound, and would last only while they can't move."]}, "run_times": ["HSE06 relaxation and search for lower electronic states in our DFT code, 4 runs (144 atoms): 32 to 42 s each on one H100.", "HSE06 in our DFT code: both charges' relaxations, the points of both curves, and the searches for lower electronic states (144 atoms): 286 s on one H100.", "HSE06 relaxation of the perfect supercell, and band edges in the primitive cell, in our DFT code (144 atoms): 24 s on one H200.", "HSE06 electron–phonon couplings with the band edges in our DFT code (144 atoms): 104 s on one H100.", "DD-r²SCAN in our DFT code: both charges' relaxations, the points of both curves, and the searches for lower electronic states (144 atoms): 338 s on one H100.", "DD-r²SCAN relaxation of the perfect supercell, and band edges in the primitive cell, in our DFT code (144 atoms): 24 s on one H200.", "HISS in our DFT code: both charges' relaxations, the points of both curves, and the searches for lower electronic states (144 atoms): 352 s on one H100.", "HISS relaxation of the perfect supercell, and band edges in the primitive cell, in our DFT code (144 atoms): 34 s on one H200.", "r²SCAN in our DFT code: both charges' relaxations, the points of both curves, and the searches for lower electronic states (144 atoms): 1,706 s on 32 vCPUs (Intel Xeon Platinum 8488C).", "r²SCAN relaxation of the perfect supercell, and band edges in the primitive cell, in our DFT code (144 atoms): 17 s on 32 vCPUs (AMD EPYC)."]}